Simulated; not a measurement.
{"formula": "Ba7BiSe5", "space_group": "Cmcm", "property": "electric field gradients and quadrupole couplings", "method": {"name": "r²SCAN+rVV10", "program": "dft", "known_error": "In our tests on 74 crystals, none a known magnet or with a U, 83 quadrupole couplings lay typically 10% from the measured ones, but small ones can be far off, and in four salts with nearly degenerate d orbitals Fe's Mössbauer splittings were mostly 1.6 to 3 times too large."}, "notes": ["The gradients are for atoms at rest. Vzz is the tensor's principal value of largest size. A coupling is the size of eQVzz/h, for the isotope's tabulated quadrupole moment Q (Stone, IAEA, INDC(NDS)-0833, 2021, and for Bi arXiv:2503.19488). A site's number counts its element's sites in the structure's order. The gradients are calculated with harder PAW data than usual, which can change the gradients at elements other than Bi by about a tenth.", "Spin–orbit coupling is left out, which can move the gradients at and beside Bi. In our tests it moved some heavy elements' by next to nothing, and Bi's in Bi₂Se₃ by over half.", "The gradients are those of the magnetic state, whose order, uneven filling of the orbitals or slight distortion can give a site a gradient or an asymmetry that the structure's symmetry forbids. Where it makes a site's atoms differ, the largest is given. An NQR line leaves out the hyperfine field of that order, which would split it.", "The remaining notes are on the crystal's structure and ground state.", "r²SCAN+rVV10 can give a metal moments that are too large, or that the real one lacks, and can choose the wrong order."], "caution": "Some of these results are doubtful; see the notes after them.", "values": {"sites": {"Ba1": {"Vzz_1e21_V_per_m2": 2.22, "asymmetry": 0.89, "isotope": "137Ba", "quadrupole_coupling_size_MHz": 12.7, "highest_NQR_line_MHz": 7.11}, "Ba2": {"Vzz_1e21_V_per_m2": 7.03, "asymmetry": 0.32, "isotope": "137Ba", "quadrupole_coupling_size_MHz": 40.1, "highest_NQR_line_MHz": 20.4}, "Ba3": {"Vzz_1e21_V_per_m2": 5.5, "asymmetry": 0.45, "isotope": "137Ba", "quadrupole_coupling_size_MHz": 31.4, "highest_NQR_line_MHz": 16.2}, "Ba4": {"Vzz_1e21_V_per_m2": -1.97, "asymmetry": 0.82, "isotope": "137Ba", "quadrupole_coupling_size_MHz": 11.2, "highest_NQR_line_MHz": 6.21}, "Bi": {"Vzz_1e21_V_per_m2": -31.2, "asymmetry": 0.51, "Vzz_axis": "along a", "isotope": "209Bi", "quadrupole_coupling_size_MHz": 318, "highest_NQR_line_MHz": 51.9}, "Se1": {"Vzz_1e21_V_per_m2": 1.33, "asymmetry": 0.43}, "Se2": {"Vzz_1e21_V_per_m2": -1.37, "asymmetry": 0.75}, "Se3": {"Vzz_1e21_V_per_m2": -1.27, "asymmetry": 0.3}}}, "structure": {"cell": {"a": 4.756, "b": 15.354, "c": 27.668}, "sites": [["Ba", "4c", 0, 0.4654, 0.25], ["Ba", "8f", 0, 0.0911, 0.6088], ["Ba", "8f", 0, 0.1798, 0.177], ["Ba", "8f", 0, 0.3641, 0.5349], ["Bi", "4c", 0, 0.7961, 0.25], ["Se", "4a", 0, 0, 0], ["Se", "8f", 0, 0.2727, 0.0724], ["Se", "8f", 0, 0.4565, 0.6406]], "relaxed_in": "r²SCAN+rVV10", "starting_structure": "a calculated one from the Alexandria database"}, "ground_state": {"method": "r²SCAN+rVV10", "program": "dft", "energy_above_hull_meV_per_atom": 27, "magnetic_order": "ferromagnetic", "kind_of_order_is_decided_in_this_method": false}, "notes_on_the_results": {"notes": ["By Löwdin's projections, Bi's p orbital along the axis of Vzz holds 1.36 electrons, and the two across it 1.31 each on average. These counts move charge from anions to cations, so they compare only between sites with like neighbours, and to about 0.03 electron. In our tests an imbalance of under 0.2 electron followed the gradient poorly.", "At Ba1, Ba2, Ba3, Ba4, Se1, Se2 and Se3, a coarser mesh of k-points may change the gradient by up to a quarter, or by 0.04 × 10²¹ V/m² where it is small.", "Where the asymmetry is near 1, Vzz's sign and axis say little.", "The remaining notes are on the crystal's structure and ground state.", "The magnetic order is undecided, since a rougher run with opposed spins, which are slight within the atomic spheres, ended near or below parallel spins and wasn't followed up.", "The ground state's bands, in r²SCAN+rVV10, touch or overlap only slightly, and that functional can close a real gap.", "Spin–orbit coupling takes the ground state's density of states at the Fermi level from 0.13 to 0.09 per eV per atom."]}, "run_times": {"this_property": ["r²SCAN+rVV10 single point with electric field gradients, 2 runs (26 atoms, spin-polarised, 800 eV cutoff): 8.6 min (54 k-points) and 23 min (96 k-points) on 16 vCPUs (AMD EPYC).", "r²SCAN+rVV10 single point (26 atoms, 96 k-points, spin-polarised): 4.3 min on 16 vCPUs (AMD EPYC).", "Together these used 9.6 vCPU-hours."]}}